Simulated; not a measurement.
{"series": "Loss of Cl from MCl3(OMe) as a radical, in the gas", "what_changes": "the central atom, M", "about": "These values are gathered from the members' own records, and the series may have further members that aren't given here. A pair of members is compared in the methods that have both. The methods disagree on it if two put it in opposite orders, each by more than any stated margin, and it's otherwise too close to tell if one is within that margin. Signs are counted likewise. A percentage is null where the mean size is within the margin. Agreement between methods doesn't show that they're right.", "quantities": [{"quantity": "the reaction's enthalpy at 298 K, in kJ/mol", "methods_and_checks": [{"for": ["TiCl3(OMe)", "ZrCl3(OMe)", "HfCl3(OMe)"], "about": "Single points, in Gaussian bases, on PBE0-D3(BJ) structures, with shared vibrational and spin–orbit terms. CCSD(T) is in a triple-zeta basis, with MP2's correction to quadruple zeta. A member may never have been made. The check that follows covers only the members that are marked as within it. On 30 measured transition metals' bond enthalpies (nearly all to F, Cl or methyl, and none of them to Zr or Hf), ωB97M-V is off by a mean of 18 kJ/mol (4.8%), and passes the marks that were set beforehand."}, {"for": ["SiCl3(OMe)", "GeCl3(OMe)", "SnCl3(OMe)"], "about": "Single points, in Gaussian bases, on PBE0-D3(BJ) structures, with shared vibrational and spin–orbit terms. CCSD(T) is in a triple-zeta basis, with MP2's correction to quadruple zeta. A member may never have been made. The check that follows covers only the members that are marked as within it. On 36 measured main-group bond enthalpies (nearly all to H, halogens or alkyls, and none of them to Ga or In), ωB97M-V is off by a mean of 10 kJ/mol (3.1%), and passes the marks that were set beforehand."}], "members": [{"member": "TiCl3(OMe)", "note": "It's within the check.", "ωB97M-V": 368.6, "PBE0-D3(BJ)": 383.9, "r²SCAN-D4": 417.0, "ωB97M(2)": 390.9, "CCSD(T)": 387.9}, {"member": "ZrCl3(OMe)", "ωB97M-V": 484.7, "PBE0-D3(BJ)": 482.5, "r²SCAN-D4": 488.9, "ωB97M(2)": 483.2, "CCSD(T)": 479.5}, {"member": "HfCl3(OMe)", "ωB97M-V": 511.3, "PBE0-D3(BJ)": 505.2, "r²SCAN-D4": 510.1, "ωB97M(2)": 508.8, "CCSD(T)": 508.0}, {"member": "SiCl3(OMe)", "note": "It's within the check.", "ωB97M-V": 477.2, "PBE0-D3(BJ)": 457.9, "r²SCAN-D4": 456.3, "ωB97M(2)": 472.4, "CCSD(T)": 466.9}, {"member": "GeCl3(OMe)", "note": "It's within the check.", "ωB97M-V": 377.8, "PBE0-D3(BJ)": 372.3, "r²SCAN-D4": 368.5, "ωB97M(2)": 384.4, "CCSD(T)": 382.5}, {"member": "SnCl3(OMe)", "note": "It's within the check.", "ωB97M-V": 352.6, "PBE0-D3(BJ)": 343.6, "r²SCAN-D4": 340.1, "ωB97M(2)": 355.5, "CCSD(T)": 350.7}], "agreement": {"margin": 4.0, "all methods": {"on_each_member's_sign": {"agree": 6, "disagree": 0}, "on_each_pair's_order": {"agree": 14, "disagree": 1}}, "PBE0-D3(BJ) against ωB97M-V": {"on_each_member's_sign": {"agree": 6, "disagree": 0}, "on_each_pair's_order": {"agree": 14, "disagree": 1}, "mean_difference": -4.47, "mean_absolute_difference_as_percent_of_the_mean_size": 2.2, "mean_absolute_difference_in_changes_between_members_as_percent_of_their_mean_size": 15.6}, "r²SCAN-D4 against ωB97M-V": {"on_each_member's_sign": {"agree": 6, "disagree": 0}, "on_each_pair's_order": {"agree": 14, "disagree": 1}, "mean_difference": 1.45, "mean_absolute_difference_as_percent_of_the_mean_size": 3.8, "mean_absolute_difference_in_changes_between_members_as_percent_of_their_mean_size": 32.6}, "ωB97M(2) against ωB97M-V": {"on_each_member's_sign": {"agree": 6, "disagree": 0}, "on_each_pair's_order": {"agree": 14, "disagree": 1}, "mean_difference": 3.83, "mean_absolute_difference_as_percent_of_the_mean_size": 1.6, "mean_absolute_difference_in_changes_between_members_as_percent_of_their_mean_size": 13.5}, "CCSD(T) against ωB97M-V": {"on_each_member's_sign": {"agree": 6, "disagree": 0}, "on_each_pair's_order": {"agree": 14, "disagree": 1}, "mean_difference": 0.55, "mean_absolute_difference_as_percent_of_the_mean_size": 1.7, "mean_absolute_difference_in_changes_between_members_as_percent_of_their_mean_size": 14.4}}}, {"quantity": "the length of the bond that breaks, in Å", "methods_and_checks": ["Relaxed in PBE0-D3(BJ), in the DFT code. On 33 measured gas-phase bond lengths, PBE0-D3(BJ) is off by a mean of 0.009 Å (0.5%), and passes the marks that were set beforehand."], "members": [{"member": "TiCl3(OMe)", "PBE0-D3(BJ)": 2.189}, {"member": "ZrCl3(OMe)", "PBE0-D3(BJ)": 2.343}, {"member": "HfCl3(OMe)", "PBE0-D3(BJ)": 2.326}, {"member": "SiCl3(OMe)", "PBE0-D3(BJ)": 2.033}, {"member": "GeCl3(OMe)", "PBE0-D3(BJ)": 2.124}, {"member": "SnCl3(OMe)", "PBE0-D3(BJ)": 2.3}]}]}